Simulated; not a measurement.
{"series": "A metal's adatom takes a ligand from the terrace and desorbs (the metal and its face: Ru on Ru(0001); the element that it takes: Cl; the atoms of that element that it already has: 1; the atoms of that element on the cell's terrace: 6)", "what_changes": "its other ligands, which are O atoms", "about": "These values are gathered from the members' own records, and the series may have further members that aren't given here. A pair of members is compared in the methods that have both. The methods disagree on it if two put it in opposite orders, each by more than any stated margin, and it's otherwise too close to tell if one is within that margin. Signs are counted likewise. A percentage is null where the mean size is within the margin. Agreement between methods doesn't show that they're right.", "quantities": [{"quantity": "the barrier to the ligand's uptake, from the lowest earlier minimum, in eV", "methods_and_checks": ["Plane-wave PAW DFT on slabs in the DFT code, with no zero-point terms. A learned potential proposed the structures, r²SCAN+rVV10 converged them, and any other method is a single point on those. This sort of step hasn't been checked against measurements. In a related check of 14 measured bonds of H, O, Cl and I atoms to metals, r²SCAN+rVV10 overbound by a mean 12% (28% in the four with a halogen), where RPBE erred by 5%. RPBE has no dispersion term, so can put a state that dispersion binds, as it does a large adsorbed molecule, far too high. The methods' agreement is therefore also counted without it. Each member's path starts from just one arrangement. So a difference of several tenths of an eV, or as much as a barrier itself, may only reflect the side from which the ligand comes, or a missed path."], "members": [{"member": "0", "note": "Its own record lists a doubt. Its path ends 0.62 eV above the lowest adsorbed product found.", "r²SCAN+rVV10": 0.14, "rev-vdW-DF2": 0.18, "RPBE": 0.15}, {"member": "1", "note": "Its own record lists a doubt. The barrier's saddle is that of the approach across the terrace, with the new bond's atoms still 3.6 Å apart. The barrier counts from before a move of 1.0 Å to the path's start, whose own saddle wasn't located. ", "r²SCAN+rVV10": 0.32, "rev-vdW-DF2": 0.25, "RPBE": 0.22}, {"member": "2", "note": "The barrier's saddle is that of the approach across the terrace, with the new bond's atoms still 3.8 Å apart.", "r²SCAN+rVV10": 0.07, "rev-vdW-DF2": 0.1, "RPBE": 0.04}], "agreement": {"margin": 0.03, "all methods but RPBE": {"on_each_member's_sign": {"agree": 3, "disagree": 0}, "on_each_pair's_order": {"agree": 3, "disagree": 0}}, "all methods": {"on_each_member's_sign": {"agree": 3, "disagree": 0}, "on_each_pair's_order": {"agree": 3, "disagree": 0}}, "rev-vdW-DF2 against r²SCAN+rVV10": {"on_each_member's_sign": {"agree": 3, "disagree": 0}, "on_each_pair's_order": {"agree": 3, "disagree": 0}, "mean_difference": 0.0, "mean_absolute_difference_as_percent_of_the_mean_size": 26.4, "mean_absolute_difference_in_changes_between_members_as_percent_of_their_mean_size": 44.0}, "RPBE against r²SCAN+rVV10": {"on_each_member's_sign": {"agree": 3, "disagree": 0}, "on_each_pair's_order": {"agree": 3, "disagree": 0}, "mean_difference": -0.04, "mean_absolute_difference_as_percent_of_the_mean_size": 26.4, "mean_absolute_difference_in_changes_between_members_as_percent_of_their_mean_size": 44.0}}}, {"quantity": "the reaction energy of the ligand's uptake, to the lowest adsorbed product found, in eV", "methods_and_checks": ["Plane-wave PAW DFT on slabs in the DFT code, with no zero-point terms. A learned potential proposed the structures, r²SCAN+rVV10 converged them, and any other method is a single point on those. This sort of step hasn't been checked against measurements. In a related check of 14 measured bonds of H, O, Cl and I atoms to metals, r²SCAN+rVV10 overbound by a mean 12% (28% in the four with a halogen), where RPBE erred by 5%. RPBE has no dispersion term, so can put a state that dispersion binds, as it does a large adsorbed molecule, far too high. The methods' agreement is therefore also counted without it."], "members": [{"member": "0", "note": "Its own record lists a doubt.", "r²SCAN+rVV10": -0.54, "rev-vdW-DF2": -0.45, "RPBE": -0.25}, {"member": "1", "note": "Its own record lists a doubt.", "r²SCAN+rVV10": 0.0, "rev-vdW-DF2": -0.05, "RPBE": -0.04}, {"member": "2", "r²SCAN+rVV10": -0.1, "rev-vdW-DF2": -0.12, "RPBE": -0.06}], "agreement": {"margin": 0.03, "all methods but RPBE": {"on_each_member's_sign": {"agree": 2, "disagree": 0, "too_close_to_tell": 1}, "on_each_pair's_order": {"agree": 3, "disagree": 0}}, "all methods": {"on_each_member's_sign": {"agree": 2, "disagree": 0, "too_close_to_tell": 1}, "on_each_pair's_order": {"agree": 2, "disagree": 0, "too_close_to_tell": 1}}, "rev-vdW-DF2 against r²SCAN+rVV10": {"on_each_member's_sign": {"agree": 2, "disagree": 0, "too_close_to_tell": 1}, "on_each_pair's_order": {"agree": 3, "disagree": 0}, "mean_difference": 0.00667, "mean_absolute_difference_as_percent_of_the_mean_size": 25.0, "mean_absolute_difference_in_changes_between_members_as_percent_of_their_mean_size": 25.9}, "RPBE against r²SCAN+rVV10": {"on_each_member's_sign": {"agree": 2, "disagree": 0, "too_close_to_tell": 1}, "on_each_pair's_order": {"agree": 2, "disagree": 0, "too_close_to_tell": 1}, "mean_difference": 0.0967, "mean_absolute_difference_as_percent_of_the_mean_size": 57.8, "mean_absolute_difference_in_changes_between_members_as_percent_of_their_mean_size": 61.1}}}, {"quantity": "the desorption energy of the lowest adsorbed product found, in eV", "methods_and_checks": ["Plane-wave PAW DFT on slabs in the DFT code, with no zero-point terms. A learned potential proposed the structures, r²SCAN+rVV10 converged them, and any other method is a single point on those. This sort of step hasn't been checked against measurements. In a related check of 14 measured bonds of H, O, Cl and I atoms to metals, r²SCAN+rVV10 overbound by a mean 12% (28% in the four with a halogen), where RPBE erred by 5%. RPBE has no dispersion term, so can put a state that dispersion binds, as it does a large adsorbed molecule, far too high. The methods' agreement is therefore also counted without it."], "members": [{"member": "0", "note": "Its own record lists a doubt.", "r²SCAN+rVV10": 4.53, "rev-vdW-DF2": 4.81, "RPBE": 2.87}, {"member": "1", "note": "Its own record lists a doubt.", "r²SCAN+rVV10": 4.29, "rev-vdW-DF2": 4.02, "RPBE": 2.18}, {"member": "2", "r²SCAN+rVV10": 4.83, "rev-vdW-DF2": 4.33, "RPBE": 2.3}], "agreement": {"margin": 0.03, "all methods but RPBE": {"on_each_member's_sign": {"agree": 3, "disagree": 0}, "on_each_pair's_order": {"agree": 2, "disagree": 1}}, "all methods": {"on_each_member's_sign": {"agree": 3, "disagree": 0}, "on_each_pair's_order": {"agree": 2, "disagree": 1}}, "rev-vdW-DF2 against r²SCAN+rVV10": {"on_each_member's_sign": {"agree": 3, "disagree": 0}, "on_each_pair's_order": {"agree": 2, "disagree": 1}, "mean_difference": -0.163, "mean_absolute_difference_as_percent_of_the_mean_size": 7.7, "mean_absolute_difference_in_changes_between_members_as_percent_of_their_mean_size": 144.4}, "RPBE against r²SCAN+rVV10": {"on_each_member's_sign": {"agree": 3, "disagree": 0}, "on_each_pair's_order": {"agree": 2, "disagree": 1}, "mean_difference": -2.1, "mean_absolute_difference_as_percent_of_the_mean_size": 46.2, "mean_absolute_difference_in_changes_between_members_as_percent_of_their_mean_size": 161.1}}}, {"quantity": "the reaction energy, to the product in the gas, in eV", "methods_and_checks": ["Plane-wave PAW DFT on slabs in the DFT code, with no zero-point terms. A learned potential proposed the structures, r²SCAN+rVV10 converged them, and any other method is a single point on those. This sort of step hasn't been checked against measurements. In a related check of 14 measured bonds of H, O, Cl and I atoms to metals, r²SCAN+rVV10 overbound by a mean 12% (28% in the four with a halogen), where RPBE erred by 5%. RPBE has no dispersion term, so can put a state that dispersion binds, as it does a large adsorbed molecule, far too high. The methods' agreement is therefore also counted without it."], "members": [{"member": "0", "note": "Its own record lists a doubt.", "r²SCAN+rVV10": 4.0, "rev-vdW-DF2": 4.35, "RPBE": 2.62}, {"member": "1", "note": "Its own record lists a doubt.", "r²SCAN+rVV10": 4.29, "rev-vdW-DF2": 3.97, "RPBE": 2.14}, {"member": "2", "r²SCAN+rVV10": 4.73, "rev-vdW-DF2": 4.21, "RPBE": 2.24}], "agreement": {"margin": 0.03, "all methods but RPBE": {"on_each_member's_sign": {"agree": 3, "disagree": 0}, "on_each_pair's_order": {"agree": 1, "disagree": 2}}, "all methods": {"on_each_member's_sign": {"agree": 3, "disagree": 0}, "on_each_pair's_order": {"agree": 1, "disagree": 2}}, "rev-vdW-DF2 against r²SCAN+rVV10": {"on_each_member's_sign": {"agree": 3, "disagree": 0}, "on_each_pair's_order": {"agree": 1, "disagree": 2}, "mean_difference": -0.163, "mean_absolute_difference_as_percent_of_the_mean_size": 9.1, "mean_absolute_difference_in_changes_between_members_as_percent_of_their_mean_size": 119.2}, "RPBE against r²SCAN+rVV10": {"on_each_member's_sign": {"agree": 3, "disagree": 0}, "on_each_pair's_order": {"agree": 1, "disagree": 2}, "mean_difference": -2.01, "mean_absolute_difference_as_percent_of_the_mean_size": 46.2, "mean_absolute_difference_in_changes_between_members_as_percent_of_their_mean_size": 152.1}}}]}